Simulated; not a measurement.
{"formula": "Sc6SiS4", "space_group": "Cmcm", "property": "relaxed structure and formation energy", "method": {"name": "r²SCAN", "program": "dft", "known_error": "On compounds other than oxides and halides in our tests, it missed measured formation enthalpies by 0.06 eV per atom and volumes by 1.6% on average. Its competing phases and elements may have used one too. Put on one zero, their energies agreed within 0.13 meV per atom in nine of ten, but about one magnetic run in fifty ended in another state."}, "notes": ["A learned potential took the relaxation's first steps, and DFT finished it. No distortion of lower symmetry was looked for, except any that an order of spins or orbitals brings, so the crystal may be unstable against one.", "The hull is built from a list of measured and predicted phases of these elements, in the same method. Most of those were relaxed by a learned potential and then loosely by DFT, which in a few left the potential's cell as it was.", "In our tests the cohesive energies of 22 transition metals missed by 0.4 eV per atom on average, and a compound carries its elements' errors in proportion.", "The states at the Fermi level are averaged over about 0.1 eV.", "A label such as Sc1 counts that element's sites, in the structure's order.", "The formation energy is relative to hcp Sc (ferromagnetic in r²SCAN, unlike the real metal; the moments lower that metal by about 40 meV per Sc atom), diamond Si and orthorhombic S₈.", "Our list of phases has no other structure of this formula, so none was compared."], "caution": "Some of these results are doubtful; see the notes after them.", "structure": {"cell": {"a": 3.703, "b": 12.047, "c": 18.392}, "sites": [["Sc", "4a", 0, 0, 0], ["Sc", "4c", 0, 0.169, 0.25], ["Sc", "8f", 0, 0.2732, 0.5879], ["Sc", "8f", 0, 0.4501, 0.166], ["Si", "4c", 0, 0.8312, 0.25], ["S", "8f", 0, 0.0884, 0.1253], ["S", "8f", 0, 0.3611, 0.0412]], "relaxed_in": "r²SCAN", "before_relaxation": {"source": "a calculated one from the Alexandria database", "space_group": "Cmcm", "cell": {"a": 3.708, "b": 12.05, "c": 18.404}, "sites": [["Sc", "4a", 0, 0, 0], ["Sc", "4c", 0, 0.1701, 0.25], ["Sc", "8f", 0, 0.2725, 0.592], ["Sc", "8f", 0, 0.4483, 0.1652], ["Si", "4c", 0, 0.8314, 0.25], ["S", "8f", 0, 0.087, 0.1258], ["S", "8f", 0, 0.3597, 0.0398]]}}, "values": {"formation_energy_eV_per_atom": -1.722, "energy_above_hull_meV_per_atom": 18, "cohesive_energy_eV_per_atom": 5.42, "band_gap_eV": 0.0, "states_at_fermi_level_per_eV_per_atom": 0.55, "unenhanced_sommerfeld_coefficient_mJ_per_K2_per_mol_of_atoms": 1.3, "density_g_per_cm3": 3.45, "volume_Å3_per_atom": 18.65, "magnetic_order": "none", "kind_of_order_is_decided_in_this_method": false, "list_of_orders": [{"order": "parallel spins", "energy_meV_per_magnetic_atom": 0}, {"order": "no moments", "energy_meV_per_magnetic_atom": 0.6}], "dimensions_of_bonding": 3, "is_polar": false, "nearest_neighbours_Å": {"Sc–S": 2.49, "Sc–Si": 2.69}, "neighbours": {"Sc1": "6 S (2 at 2.54 and 4 at 2.61 Å) and 12 Sc at 3.62 to 3.70 Å [ScS₆ octahedron]", "Sc2": "2 S at 2.49 Å, 2 Si at 2.69 Å and 8 Sc (4 at 3.57 and 4 at 3.58 Å)", "Sc3": "5 S (2 at 2.58 and 3 at 2.60 Å), 1 Si at 3.24 Å and 12 Sc at 3.57 to 3.77 Å", "Sc4": "3 S (1 at 2.53 and 2 at 2.60 Å), 2 Si at 2.80 Å and 11 Sc (1 at 3.09 and 10 at 3.57 to 3.72 Å)", "Si": "8 Sc (2 at 2.69, 4 at 2.80 and 2 at 3.24 Å)", "S1": "6 Sc at 2.49 to 2.60 Å", "S2": "6 Sc (1 at 2.53, 3 at 2.60 and 2 at 2.61 Å)"}, "shortest_distances_of_other_pairs_Å": {"Si–Si": 3.7}, "lowest_mixture_of_other_formulas": [{"formula": "ScS", "space_group": "P6_3/mmc", "share_of_atoms": 0.727, "formation_energy_eV_per_atom": -2.123, "structure_is_by_analogy": true}, {"formula": "Sc5Si3", "space_group": "P6_3/mcm", "share_of_atoms": 0.242, "formation_energy_eV_per_atom": -0.81, "structure_is_from": "the Materials Project"}, {"formula": "Sc", "share_of_atoms": 0.03}], "energy_above_that_mixture_meV_per_atom": 18}, "notes_on_the_results": {"notes": ["Through its 2 to 6 S, each Sc shares edges with 0 to 12 Sc, and corners with 6 to 10 Sc (Sc–S–Sc 88 to 179°). That count leaves out Si.", "The magnetic order is undecided, since the lowest states are too close to rank with confidence. One of them has a net moment of 0.4 μB per formula unit, and the values are for another.", "This is the lowest state found from 11 collinear starts. The list's distances and energies, per magnetic atom, are from rougher runs with fewer k-points, on the structure relaxed from parallel spins. With the two compared states relaxed and with the full k-points, this state lies 2.1 meV per magnetic atom below parallel spins. The atoms that count as magnetic here are 5/6 of the Sc."]}, "run_times": {"relaxation_and_ground_state": ["The learned potential PET-MAD, first guess at the structure, which DFT may not use (22 atoms): 11 s on 4 vCPUs (Intel Xeon).", "r²SCAN single point, 13 runs: from 17 s (22 atoms, 80 k-points, light settings) to 7.7 min (44 atoms, 48 k-points, spin-polarised, light settings) on 4 vCPUs, summing to 32 min.", "r²SCAN single point (22 atoms, 216 k-points, spin-polarised): 4 s on one H100 GPU.", "r²SCAN single point, 3 runs (22 atoms, 80 k-points, spin-polarised, light settings): 15 to 21 s each on 16 vCPUs, summing to 52 s.", "r²SCAN relaxation, 2 runs (22 atoms, 90 k-points): 35 s (7 steps) and 60 s (spin-polarised, 6 steps) on 16 vCPUs.", "r²SCAN relaxation (22 atoms, 216 k-points, 7 steps): 2.1 min on 4 vCPUs (Intel Xeon 6975P-C).", "r²SCAN single point with band energies (22 atoms, 216 k-points, bands at 126 k-points): 3.8 min on 4 vCPUs (Intel Xeon Platinum 8488C).", "Together these used 3.2 vCPU-hours and 4 s of an H100."]}}